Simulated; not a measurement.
{"formula": "NiRhBi2", "space_group": "P-3m1", "property": "relaxed structure and formation energy", "method": {"name": "r²SCAN", "program": "dft", "known_error": "On compounds other than oxides and halides in our tests, it missed measured formation enthalpies by 0.06 eV per atom and volumes by 1.6% on average. Its competing phases and elements may have used any of our builds. Put on one zero, their energies agreed within 0.13 meV per atom in nine of ten, but about one magnetic run in fifty ended in another state."}, "notes": ["A learned potential took the relaxation's first steps, and DFT finished it. No distortion of lower symmetry was looked for, except any that an order of spins or orbitals brings, so the crystal may be unstable against one.", "The values with spin–orbit coupling rest on a further run, with no atom moved. All the others leave it out. In our tests on four compounds of Pb, formation energies lay 0.12 eV per atom below measured enthalpies on average without the coupling, and 0.03 below with it.", "The hull is built from a list of measured and predicted phases of these elements, in the same method. Most of those were relaxed by a learned potential and then loosely by DFT, which in a few left the potential's cell as it was.", "In our tests the cohesive energies of 22 transition metals missed by 0.4 eV per atom on average, and a compound carries its elements' errors in proportion.", "Without spin–orbit coupling, which lowers free atoms of Tl, Pb, Bi and Po, the cohesive energy is too high.", "The states at the Fermi level are averaged over about 0.1 eV.", "The formation energy is relative to ferromagnetic fcc Ni, fcc Rh and rhombohedral Bi.", "Our list of phases has no other structure of this formula, so none was compared."], "values": {"formation_energy_eV_per_atom": -0.082, "energy_above_hull_meV_per_atom": 83, "cohesive_energy_eV_per_atom": 3.75, "band_gap_eV": 0.0, "states_at_fermi_level_per_eV_per_atom": 0.58, "unenhanced_sommerfeld_coefficient_mJ_per_K2_per_mol_of_atoms": 1.37, "density_g_per_cm3": 11.93, "volume_Å3_per_atom": 20.16, "magnetic_order": "none", "formation_energy_with_spin_orbit_eV_per_atom": -0.017, "band_gap_with_spin_orbit_eV": 0.0, "states_at_fermi_level_with_spin_orbit_per_eV_per_atom": 0.6, "dimensions_of_bonding": 3, "is_polar": false, "nearest_neighbours_Å": {"Ni–Rh": 2.71, "Ni–Bi": 2.73}, "neighbours": {"Ni": "2 Rh at 2.71 Å and 6 Bi at 2.73 Å", "Rh": "2 Ni at 2.71 Å and 6 Bi at 2.77 Å", "Bi": "3 Ni at 2.73 Å and 3 Rh at 2.77 Å"}, "shortest_distances_of_other_pairs_Å": {"Bi–Bi": 3.56}, "lowest_mixture_of_other_formulas": [{"formula": "RhBi2", "space_group": "P2_1/c", "share_of_atoms": 0.75, "formation_energy_eV_per_atom": -0.22, "structure_is_from": "the Materials Project"}, {"formula": "Ni", "share_of_atoms": 0.25}], "energy_above_that_mixture_meV_per_atom": 83}, "structure": {"cell": {"a": 4.147, "c": 5.416}, "sites": [["Ni", "1a", 0, 0, 0], ["Rh", "1b", 0, 0, 0.5], ["Bi", "2d", "1/3", "2/3", 0.2427]], "relaxed_in": "r²SCAN", "before_relaxation": {"source": "a calculated one, made by putting other elements into a structure from the Materials Project or the Crystallography Open Database and relaxing it with the learned potential PET-OMat", "space_group": "P-3m1", "cell": {"a": 4.187, "c": 5.428}, "sites": [["Ni", "1a", 0, 0, 0], ["Rh", "1b", 0, 0, 0.5], ["Bi", "2d", "1/3", "2/3", 0.2412]]}}, "notes_on_the_results": {"notes": ["No lower state came from starting with parallel or opposed spins."]}, "run_times": {"relaxation_and_ground_state": ["r²SCAN single point, 8 runs: from 4 s (4 atoms, 144 k-points, spin-polarised) to 15 s (8 atoms, 243 k-points, spin-polarised, light settings) on 4 vCPUs, summing to 68 s.", "r²SCAN single point, 2 runs (8 atoms, 288 k-points, spin-polarised, light settings): 9 to 12 s each on 16 vCPUs (AMD EPYC).", "r²SCAN relaxation (4 atoms, 525 k-points, 5 steps): 15 s on 4 vCPUs (Intel Xeon).", "r²SCAN relaxation (4 atoms, 3,072 k-points, 4 steps): 14 s on 16 vCPUs (AMD EPYC).", "r²SCAN single point with band energies (4 atoms, 800 k-points, bands at 304 k-points): 12 s on 4 vCPUs (Intel Xeon).", "r²SCAN single point with density of states (4 atoms, 2,112 k-points): 14 s on 4 vCPUs (AMD EPYC).", "r²SCAN+SOC single point with density of states (4 atoms, 2,112 k-points): 17 s on 16 vCPUs (AMD EPYC).", "Together these used 21 vCPU-minutes."]}}